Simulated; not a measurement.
{"formula": "PbSe", "space_group": "P6_3mc", "property": "spontaneous polarisation and its reversal", "method": {"name": "r²SCAN+rVV10, with a search for a non-polar structure from which the Berry phase could be followed, at 0 K", "program": "The DFT code, with our own scripts for that search", "known_error": "In our tests on eight crystals a second program repeated the reference's energy within about 4 meV per atom, but those references all had sound paths to their crystals, and lay less than 200 meV per atom above them."}, "notes": ["The reference was relaxed with its symmetry held, and is given with its own axes, origin and order of sites.", "The search went on to far references, which take a large shear, or a shift of over 1.2 Å for some atom or 0.56 Å as a root mean square.", "References were sought only in the crystal's primitive cell. An antipolar order that needs a larger cell wasn't tried, and could lie far lower, even below the crystal.", "The values leave out spin–orbit coupling.", "The remaining notes are on the crystal's structure and ground state.", "Without spin–orbit coupling, the gap in r²SCAN+rVV10 of a compound of Pb, Bi or Po can be far wider than the real one, as it is in PbTe and Bi₂Te₃.", "With spin–orbit coupling a gap in r²SCAN+rVV10 is usually too narrow, so it needn't be nearer the real one than the gap without."], "values": {"spontaneous_polarisation_μC_per_cm2": null, "switching_barrier_upper_bound_meV_per_atom": null, "polar_well_depth_upper_bound_meV_per_atom": 1.0, "ideal_switching_field_upper_bound_MV_per_cm": null, "reference_energy_above_the_crystal_meV_per_atom": 1.0, "reference_structure": {"space_group": "P6_3/mmc", "cell": {"a": 4.238, "c": 7.538}, "sites": [["Pb", "2a", 0, 0, 0], ["Se", "2c", "1/3", "2/3", 0.25]]}}, "structure": {"cell": {"a": 4.233, "c": 7.626}, "sites": [["Pb", "2a", 0, 0, 0], ["Se", "2b", "1/3", "2/3", 0.2242]], "relaxed_in": "r²SCAN+rVV10", "starting_structure": "a calculated one from the Alexandria database"}, "ground_state": {"method": "r²SCAN+rVV10", "program": "dft", "energy_above_hull_meV_per_atom": 56, "magnetic_order": "none"}, "notes_on_the_results": {"notes": ["No polarisation or barrier is given. The reference is a non-polar structure halfway to the reversed crystal, but it has no gap, or one under 0.15 eV, in r²SCAN+rVV10 (whose gaps are usually too narrow). Each atom is taken straight to a nearby place of its kind in the reversed copy, so routes on which a group turns far, and most on which layers slide, aren't tried.", "A far one, in space group Cccm, lies 226 meV per atom above the crystal. It gives no polarisation, since it has no gap, or one under 0.15 eV, in r²SCAN+rVV10 (whose gaps are usually too narrow).", "The remaining notes are on the crystal's structure and ground state.", "The crystal lies 56 meV per atom above another structure of this formula, a measured one (COD 9011360) in space group Fm-3m."]}, "run_times": {"this_property": ["r²SCAN+rVV10 relaxation, 4 runs (4 atoms): from 9 s (196 k-points, 4 steps) to 15 s (180 k-points, 6 steps) on 4 vCPUs (Intel Xeon), summing to 48 s.", "r²SCAN+rVV10 relaxation, 2 runs (4 atoms): 12 s (2,304 k-points, 3 steps) and 29 s (2,048 k-points, 5 steps) on 16 vCPUs (Intel Xeon).", "r²SCAN+rVV10 single point with band energies, 2 runs (4 atoms, 486 k-points): 9 s (bands at 8 k-points) and 16 s (bands at 168 k-points) on 4 vCPUs (Intel Xeon).", "r²SCAN+rVV10 single point with band energies (4 atoms, 486 k-points, bands at 488 k-points): 8 s on 16 vCPUs (Intel Xeon).", "Together these used 18 vCPU-minutes."]}}